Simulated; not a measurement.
{"material": "amorphous SiO₂/largely crystalline HfO₂ with an oxide layer of 50% Be and 50% La, at 3.6×10¹⁴ cations/cm²", "family": "thinner and thicker dipole layers between amorphous silica and largely crystalline hafnia", "design": {"dopant": "La", "codopant": "Be", "share": 50, "cations": 4}, "added_cations_1e14_per_cm2": {"Be": 1.81, "La": 1.81}, "method": "Learned potentials made this structure. NEP89 quenched the two films, and PET-MAD relaxed them, and then, with every mass set to 25 u, melted the middle of the stack at 5000 K, held it at 3200 K for 4.5 ps, cooled it to 1400 K in 9 ps and then to 100 K, and relaxed it. r²SCAN at 500 eV (PAW, Γ point, dipole correction) then relaxed it for up to 12 steps, towards 0.12 eV/Å. Atoms tagged 0 stayed where the potentials put them, and those tagged 2 moved as one body. The undoped stacks' and crystalline oxides' values were calculated beforehand in the DFT code, with the same PAW files. A threshold shift is the vacuum step of a blank, which is the same stack with a layer of HfO₂, less this stack's. The blank's layer has as many cations as this one. What HSE06 adds to the blank is taken from a blank with eight. No cell was tested for whether bonds still join the silica to the hafnia.", "check_against_measurements": "At this dose the method failed its check. With La, Al and Y, mean shifts from the blank were 0.165 V off, where predicting no shift gives 0.166, though the three came out in the measured order. From the stack with no layer, which wasn't the check's zero, they were 0.05 V off. The measured values were interpolated or scaled from other doses, and the other elements and quantities are unchecked at this one. No measured shift was compared for Be. Measured with La alone, in other stacks: −55 mV for each 10¹⁴/cm² (Suarez-Segovia et al., IEEE Electron Device Letters), and −0.35 V from a cap of unknown dose (Sato et al., VLSI Symposium 2008).", "limits": "There is no silicon channel, gate metal or fixed charge, and the layer was put at the interface by hand. The potentials have no explicit long-range electrostatics. PET-MAD's energies favour large dipoles more than r²SCAN's do, so it probably exaggerates differences between layers. The slab's free faces can set its gap. The melt's height is fixed by an assumed volume for each oxide, which the added thickness mostly repeats.", "note": "This is one small glass. Its step scatters from glass to glass by 0.6 to 1.2 V, depending on the layer, so only the mean of many is a prediction. A state's shares are as the DFT code divides it among the atoms, and another division would give other shares.", "zero_of_the_shifts": "The blank only adds HfO₂ to HfO₂, which should shift nothing, yet its vacuum step lies 0.21 ± 0.05 V from that of the stack with no layer, for an unknown cause. So the zero of these shifts is unsure by about that much, and those from the blank were mostly more negative than the measured ones.", "threshold_shift_of_all_cells_V": {"mean": -0.301, "standard_error": 0.077, "cells": 127, "mean_from_the_stack_with_no_layer": -0.089}, "r2SCAN": {"vacuum_step_hafnia_less_silica_eV": -1.69, "slab_gap_eV": 4.464, "highest_filled_state_shares": {"O": 0.95, "Si": 0.01, "Hf": 0.03, "Be": 0.0, "La": 0.01}, "lowest_empty_state_shares": {"O": 0.39, "Si": 0.0, "Hf": 0.61, "Be": 0.0, "La": 0.0}, "threshold_shift_V": 0.03, "largest_force_left_eV_per_angstrom": 0.105, "dopants": {"Be": {"effective_coordination_number": 2.96, "oxygen_bond_angstrom": 1.518, "share_of_its_oxygens_on_Si": 0.67, "share_of_its_oxygens_on_Hf": 0.5}, "La": {"effective_coordination_number": 5.94, "oxygen_bond_angstrom": 2.514, "share_of_its_oxygens_on_Si": 0.73, "share_of_its_oxygens_on_Hf": 0.53}}, "Si_O_Si_bridges": 41, "oxygens_on_one_Si": 14, "O_O_bonds": 0}, "structure_from_the_learned_potentials": {"cell_angstrom": [10.5, 10.5, 28.0], "elements": "O Si O O O O Si O O O Si O O O Si O O Si O Si O Si O O O Si O Si Si O Si Si O O O O Si O O O O O Si O O O O O Si Si Si Si O O O O O O O O Si O O Si Si Si O O Si O Si O O Hf O Hf Hf Hf Hf O Hf O Hf Hf O O Hf O Hf O Hf O Hf O O Hf O O O Hf O Hf O O O O O O O O O O Hf O O O O O O O O O O O Hf Hf Hf O Hf O O Hf O O O O Hf O Hf O Hf O O O Be Be O O O O O La La", "tags": "010100001001101001000101011101000010001111011110110101011011111010010011112211221221121212112222111112212221122121222111122212211112121112222121111111111", "positions_angstrom": [[2.121, 7.28, 5.427], [6.319, 8.569, 10.158], [10.264, 1.556, 8.162], [6.633, 2.446, 12.943], [2.691, 8.242, 7.917], [8.355, 8.876, 6.982], [4.831, 10.38, 6.311], [0.05, 10.174, 6.202], [8.386, 4.036, 11.943], [6.27, 8.581, 8.55], [0.687, 0.964, 6.939], [2.31, 9.567, 10.662], [1.52, 2.464, 9.983], [10.127, 7.461, 5.798], [1.039, 8.73, 11.193], [0.096, 8.623, 8.214], [5.405, 4.219, 6.577], [5.366, 5.667, 10.436], [1.073, 3.748, 7.767], [0.381, 2.865, 8.922], [3.674, 9.359, 5.733], [9.376, 3.03, 11.165], [3.021, 3.514, 5.904], [9.243, 9.348, 16.069], [0.8, 4.905, 5.443], [6.788, 3.931, 12.267], [5.346, 6.954, 14.802], [7.77, 1.528, 13.756], [0.868, 6.426, 6.011], [6.302, 7.002, 10.652], [1.425, 3.586, 6.192], [3.498, 0.993, 8.534], [4.831, 1.484, 5.837], [4.603, 10.494, 7.904], [7.594, 9.49, 10.607], [6.742, 6.724, 6.82], [9.913, 8.779, 6.752], [4.023, 2.496, 8.136], [3.763, 0.949, 10.137], [2.883, 3.611, 11.957], [0.038, 7.07, 14.56], [6.405, 5.172, 13.188], [6.857, 8.356, 7.064], [6.007, 4.22, 10.883], [1.676, 5.705, 13.013], [9.682, 3.621, 9.692], [4.052, 5.835, 11.458], [1.055, 6.288, 7.63], [3.133, 5.08, 12.628], [6.781, 6.457, 14.113], [1.317, 7.613, 8.52], [10.151, 7.951, 15.835], [0.813, 2.128, 5.789], [10.125, 9.592, 11.169], [2.126, 0.716, 7.681], [3.921, 10.411, 12.764], [1.774, 1.208, 12.297], [6.137, 9.443, 6.068], [8.943, 1.474, 10.956], [1.131, 7.451, 10.128], [3.711, 10.181, 11.161], [0.23, 3.262, 12.061], [1.076, 0.211, 15.115], [5.452, 5.758, 7.191], [8.727, 10.377, 11.369], [3.242, 7.932, 6.399], [4.287, 6.706, 6.584], [4.999, 9.212, 10.842], [4.372, 2.923, 6.593], [5.309, 5.519, 8.797], [1.682, 2.613, 11.586], [6.072, 6.688, 17.337], [4.054, 2.087, 18.181], [7.835, 5.576, 17.206], [2.579, 3.271, 20.552], [4.329, 4.685, 21.037], [4.543, 5.817, 16.284], [9.824, 3.122, 18.326], [4.329, 9.932, 21.051], [6.083, 5.797, 20.757], [6.314, 8.267, 18.498], [9.578, 3.267, 20.556], [0.829, 4.682, 21.037], [2.405, 8.346, 18.371], [4.152, 0.536, 15.334], [2.579, 0.545, 20.755], [9.825, 7.978, 18.621], [4.328, 8.558, 22.523], [0.664, 0.222, 17.032], [7.825, 3.31, 22.51], [4.509, 0.332, 17.282], [6.019, 4.313, 16.747], [9.58, 2.016, 22.139], [2.578, 8.519, 20.567], [4.326, 3.313, 22.508], [0.83, 9.93, 21.051], [9.434, 4.172, 16.722], [7.981, 6.966, 18.84], [9.332, 1.286, 17.487], [2.519, 0.99, 14.139], [2.603, 10.224, 17.451], [7.831, 4.683, 21.041], [0.829, 6.117, 22.568], [7.875, 9.599, 18.74], [4.33, 0.874, 22.568], [6.076, 3.272, 20.554], [6.077, 8.52, 20.568], [0.813, 4.366, 18.932], [7.82, 4.1, 18.781], [0.83, 0.873, 22.569], [0.832, 3.311, 22.508], [0.883, 8.464, 16.786], [2.579, 7.264, 22.147], [4.323, 4.534, 18.932], [7.835, 6.116, 22.571], [9.579, 0.54, 20.76], [6.081, 0.545, 20.757], [6.078, 9.42, 16.739], [0.959, 7.082, 19.012], [9.01, 2.425, 14.173], [0.559, 9.724, 18.922], [9.58, 5.795, 20.753], [9.577, 8.516, 20.566], [4.329, 6.118, 22.567], [5.858, 3.225, 18.398], [7.828, 9.93, 21.053], [6.08, 2.021, 22.138], [7.244, 7.819, 13.419], [2.575, 3.514, 18.338], [7.092, 0.785, 15.034], [1.93, 2.866, 14.601], [2.58, 2.021, 22.137], [4.485, 9.374, 18.872], [2.578, 5.797, 20.752], [3.776, 4.835, 14.149], [6.414, 1.4, 17.722], [7.788, 0.162, 16.88], [7.83, 0.871, 22.573], [9.581, 7.263, 22.147], [0.829, 8.558, 22.523], [6.081, 7.266, 22.148], [3.454, 7.131, 17.253], [7.824, 8.557, 22.524], [3.007, 4.364, 16.53], [1.08, 7.072, 13.413], [2.904, 3.915, 15.053], [1.326, 8.326, 12.689], [7.848, 5.794, 15.148], [8.058, 0.146, 12.861], [9.416, 6.913, 16.86], [1.16, 2.118, 17.765], [5.772, 9.427, 14.044], [10.165, 4.299, 14.446]]}, "structure_after_r2SCAN": {"cell_angstrom": [10.5, 10.5, 28.0], "elements": "O Si O O O O Si O O O Si O O O Si O O Si O Si O Si O O O Si O Si Si O Si Si O O O O Si O O O O O Si O O O O O Si Si Si Si O O O O O O O O Si O O Si Si Si O O Si O Si O O Hf O Hf Hf Hf Hf O Hf O Hf Hf O O Hf O Hf O Hf O Hf O O Hf O O O Hf O Hf O O O O O O O O O O Hf O O O O O O O O O O O Hf Hf Hf O Hf O O Hf O O O O Hf O Hf O Hf O O O Be Be O O O O O La La", "tags": "010100001001101001000101011101000010001111011110110101011011111010010011112211221221121212112222111112212221122121222111122212211112121112222121111111111", "positions_angstrom": [[2.121, 7.28, 5.427], [6.454, 8.497, 10.141], [10.264, 1.556, 8.162], [6.725, 2.298, 12.912], [2.691, 8.242, 7.917], [8.355, 8.876, 6.982], [4.831, 10.38, 6.311], [0.05, 10.174, 6.202], [8.5, 3.903, 12.006], [6.27, 8.581, 8.55], [0.687, 0.964, 6.939], [2.495, 9.403, 10.656], [1.546, 2.407, 9.946], [10.127, 7.461, 5.798], [1.182, 8.644, 11.209], [0.096, 8.623, 8.214], [5.405, 4.219, 6.577], [5.491, 5.582, 10.421], [1.073, 3.748, 7.767], [0.381, 2.865, 8.922], [3.674, 9.359, 5.733], [9.481, 2.925, 11.185], [3.021, 3.514, 5.904], [9.394, 9.091, 15.916], [0.8, 4.905, 5.443], [6.886, 3.782, 12.224], [5.507, 6.728, 14.783], [7.849, 1.345, 13.717], [0.868, 6.426, 6.011], [6.418, 6.929, 10.629], [1.425, 3.586, 6.192], [3.498, 0.993, 8.534], [4.831, 1.484, 5.837], [4.603, 10.494, 7.904], [7.794, 9.352, 10.516], [6.742, 6.724, 6.82], [9.913, 8.779, 6.752], [4.023, 2.496, 8.136], [3.809, 0.906, 10.134], [3.018, 3.456, 11.901], [0.121, 6.813, 14.431], [6.46, 5.027, 13.113], [6.857, 8.356, 7.064], [6.177, 4.124, 10.802], [1.839, 5.554, 12.96], [9.709, 3.603, 9.734], [4.202, 5.704, 11.468], [1.055, 6.288, 7.63], [3.28, 4.91, 12.598], [6.93, 6.242, 14.084], [1.317, 7.613, 8.52], [10.256, 7.679, 15.719], [0.813, 2.128, 5.789], [10.294, 9.535, 11.202], [2.126, 0.716, 7.681], [4.041, 10.339, 12.732], [1.857, 1.066, 12.243], [6.137, 9.443, 6.068], [9.066, 1.375, 10.936], [1.162, 7.397, 10.118], [3.852, 10.116, 11.131], [0.349, 3.151, 12.058], [1.26, -0.063, 15.066], [5.452, 5.758, 7.191], [8.866, 10.27, 11.327], [3.242, 7.932, 6.399], [4.287, 6.706, 6.584], [5.199, 9.2, 10.891], [4.372, 2.923, 6.593], [5.309, 5.519, 8.797], [1.786, 2.483, 11.549], [6.234, 6.325, 17.276], [4.23, 1.702, 18.123], [7.996, 5.206, 17.144], [2.773, 2.81, 20.48], [4.523, 4.225, 20.966], [4.728, 5.473, 16.195], [10.005, 2.758, 18.246], [4.523, 9.472, 20.979], [6.277, 5.337, 20.686], [6.496, 7.902, 18.411], [9.772, 2.807, 20.484], [1.023, 4.222, 20.966], [2.568, 7.953, 18.292], [4.259, 0.261, 15.304], [2.772, 0.085, 20.683], [9.987, 7.588, 18.532], [4.522, 8.098, 22.451], [0.838, -0.128, 16.969], [8.019, 2.849, 22.439], [4.661, -0.04, 17.22], [6.207, 3.95, 16.69], [9.774, 1.556, 22.068], [2.772, 8.058, 20.496], [4.519, 2.853, 22.437], [1.024, 9.47, 20.979], [9.626, 3.872, 16.675], [8.158, 6.55, 18.778], [9.497, 0.924, 17.461], [2.642, 0.803, 14.083], [2.77, 9.827, 17.397], [8.025, 4.222, 20.969], [1.022, 5.656, 22.497], [8.084, 9.187, 18.631], [4.523, 0.414, 22.496], [6.27, 2.812, 20.482], [6.27, 8.06, 20.496], [1.008, 3.955, 18.875], [8.011, 3.7, 18.718], [1.024, 0.412, 22.498], [1.026, 2.851, 22.437], [1.008, 8.127, 16.679], [2.773, 6.803, 22.075], [4.517, 4.131, 18.877], [8.028, 5.656, 22.5], [9.773, 0.079, 20.688], [6.275, 0.085, 20.686], [6.25, 9.081, 16.655], [1.121, 6.673, 18.875], [9.113, 2.206, 14.119], [0.742, 9.316, 18.851], [9.774, 5.335, 20.682], [9.771, 8.056, 20.495], [4.523, 5.658, 22.495], [6.046, 2.837, 18.328], [8.022, 9.47, 20.981], [6.273, 1.56, 22.067], [7.431, 7.614, 13.441], [2.768, 3.13, 18.262], [7.201, 0.554, 14.988], [2.05, 2.67, 14.535], [2.774, 1.561, 22.065], [4.672, 8.97, 18.808], [2.772, 5.337, 20.681], [3.907, 4.629, 14.124], [6.58, 1.013, 17.693], [7.947, -0.165, 16.792], [8.023, 0.411, 22.501], [9.774, 6.803, 22.075], [1.023, 8.098, 22.451], [6.275, 6.806, 22.077], [3.613, 6.766, 17.153], [8.018, 8.097, 22.453], [3.218, 4.015, 16.489], [1.21, 6.893, 13.337], [3.042, 3.678, 15.002], [1.48, 8.191, 12.689], [7.967, 5.459, 15.068], [8.131, -0.007, 12.786], [9.492, 6.646, 16.724], [1.345, 1.765, 17.645], [5.858, 9.18, 13.967], [10.246, 4.125, 14.377]]}, "run_times": ["melt and quench of 2 cells with the learned potential PET-MAD, 64 runs (153 atoms): 1,815 to 4,744 s each on 4 vCPUs (AMD EPYC, Intel Xeon).", "r²SCAN relaxation, 127 runs (153 atoms): 96 to 649 s each on 16 vCPUs (AMD EPYC, Intel Xeon).", "HSE06 single point, 4 runs (153 atoms): 370 to 755 s each on 16 vCPUs (AMD EPYC, Intel Xeon)."]}